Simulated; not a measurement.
{"formula": "NaPaGeO5", "space_group": "C2/c", "property": "relaxed structure and formation energy", "method": {"name": "r²SCAN", "program": "dft", "known_error": "On compounds of Pa to Cm in our tests, with or without rVV10, it missed over 50 measured formation enthalpies by 0.07 to 0.08 eV per atom and 147 volumes by 2.2% on average. Its competing phases and elements may have used any of our builds. Put on one zero, their energies agreed within 0.13 meV per atom in nine of ten, but about one magnetic run in fifty ended in another state."}, "notes": ["The values with spin–orbit coupling rest on a further run, with no atom moved. All the others leave it out. With Pa to Cm we haven't tested the coupling's effect on the formation energy against measurement, and it can differ much between functionals and between programs.", "The hull is built from a list of measured and predicted phases of these elements, in the same method. Most of those were relaxed by a learned potential and then loosely by DFT, which in a few left the potential's cell as it was.", "In our tests the cohesive energies of Th to Cm missed by up to 1 eV per atom.", "A label such as O1 counts that element's sites, in the structure's order.", "The formation energy is relative to bcc Na, tetragonal Pa, diamond Ge and O₂ molecules.", "Our list of phases has no other structure of this formula, so none was compared.", "Few compounds of Pa have been made, so a missing competing phase is likelier than usual.", "Protactinium has no stable isotope, so this crystal is radioactive.", "Where empty 5f levels set the gap, that in r²SCAN can be far narrower than a hybrid functional's, and we haven't tested it against measurement.", "With spin–orbit coupling a gap in r²SCAN is usually too narrow, so it needn't be nearer the real one than the gap without."], "structure": {"cell": {"a": 7.179, "b": 9.323, "c": 7.928, "beta": 114.03}, "sites": [["Na", "4e", 0, 0.3342, 0.25], ["Pa", "4a", 0, 0, 0], ["Ge", "4e", 0, 0.6778, 0.25], ["O", "4e", 0, 0.0832, 0.25], ["O", "8f", 0.1041, 0.2115, 0.631], ["O", "8f", 0.1806, 0.4382, 0.9057]], "relaxed_in": "r²SCAN", "before_relaxation": {"source": "a calculated one from the Alexandria database", "space_group": "C2/c", "cell": {"a": 7.609, "b": 9.306, "c": 8.06, "beta": 115.74}, "sites": [["Na", "4e", 0, 0.3295, 0.25], ["Pa", "4a", 0, 0, 0], ["Ge", "4e", 0, 0.6685, 0.25], ["O", "4e", 0, 0.0772, 0.25], ["O", "8f", 0.0722, 0.2211, 0.6107], ["O", "8f", 0.1882, 0.451, 0.8886]]}}, "values": {"formation_energy_eV_per_atom": -2.767, "energy_above_hull_meV_per_atom": 39, "cohesive_energy_eV_per_atom": 5.96, "band_gap_eV": 3.7, "gap_is_direct": true, "least_direct_gap_eV": 3.7, "density_g_per_cm3": 5.57, "volume_Å3_per_atom": 15.15, "magnetic_order": "none", "formation_energy_with_spin_orbit_eV_per_atom": -2.782, "band_gap_with_spin_orbit_eV": 3.43, "least_direct_gap_with_spin_orbit_eV": 3.43, "dimensions_of_bonding": 3, "is_polar": false, "nearest_neighbours_Å": {"Ge–O": 1.75, "Pa–O": 2.13, "Na–O": 2.34}, "neighbours": {"Na": "7 O (5 at 2.34 to 2.64 and 2 at 3.03 Å) [2 more O at 3.60 Å]", "Pa": "6 O (2 at 2.13, 2 at 2.18 and 2 at 2.21 Å) [PaO₆ octahedron]", "Ge": "4 O (2 at 1.75 and 2 at 1.76 Å) [GeO₄ tetrahedron, angles 104 to 113°]", "O1": "2 Pa at 2.13 Å and 1 Na at 2.34 Å", "O2": "1 Ge at 1.76 Å, 1 Pa at 2.21 Å and 2 Na at 2.64 and 3.03 Å", "O3": "1 Ge at 1.75 Å, 1 Pa at 2.18 Å and 1 Na at 2.53 Å"}, "shortest_distances_of_other_pairs_Å": {"Na–Ge": 3.2, "Pa–Ge": 3.6, "Na–Pa": 3.66, "Pa–Pa": 3.96}, "lowest_mixture_of_other_formulas": [{"formula": "NaPa3O8", "space_group": "C2/m", "share_of_atoms": 0.5, "formation_energy_eV_per_atom": -3.708, "structure_is_from": "our own calculations"}, {"formula": "Na4Ge9O20", "space_group": "I4_1/a", "share_of_atoms": 0.393, "formation_energy_eV_per_atom": -1.894, "structure_is_from": "the Materials Project"}, {"formula": "Na2GeO3", "space_group": "Cmc2_1", "share_of_atoms": 0.107, "formation_energy_eV_per_atom": -1.948, "structure_is_from": "the Materials Project"}], "energy_above_that_mixture_meV_per_atom": 39}, "notes_on_the_results": {"notes": ["DFT reaches this structure both by itself and after a learned potential has taken the relaxation's first steps. No distortion of lower symmetry was looked for, except any that an order of spins or orbitals brings, so the crystal may be unstable against one.", "Through its 7 O, Na shares edges with 2 Na, 4 Pa and 1 Ge, and corners with 4 Ge. Through its 6 O, Pa shares edges with 4 Na, and corners with 2 Pa (Pa–O–Pa 137°) and 4 Ge. Through its 4 O, Ge shares an edge with 1 Na, and corners with 4 Na and 4 Pa.", "No moments survive from a start with parallel spins.", "The band gap is direct, at Γ."]}, "run_times": {"relaxation_and_ground_state": ["The learned potential PET-MAD, first guess at the structure, which DFT may not use (16 atoms): 15 s on 4 vCPUs (AMD EPYC).", "r²SCAN single point, 3 runs (16 atoms): from 11 s (30 k-points) to 20 s (45 k-points, spin-polarised) on 4 vCPUs (Intel Xeon), summing to 50 s.", "r²SCAN single point (16 atoms, 160 k-points): 6 s on 16 vCPUs (AMD EPYC).", "r²SCAN relaxation (16 atoms, 45 k-points, 8 steps): 8 s on 16 vCPUs (AMD EPYC).", "r²SCAN relaxation (16 atoms, 30 k-points, 7 steps): 14 s on 4 vCPUs (AMD EPYC).", "r²SCAN single point with band energies (16 atoms, 45 k-points, bands at 106 k-points): 9 s on 16 vCPUs (AMD EPYC).", "r²SCAN single point with band energies (16 atoms, 45 k-points, bands at 5 k-points): 15 s on 4 vCPUs (Intel Xeon).", "r²SCAN+SOC single point with band energies, 2 runs (16 atoms, 30 k-points): 7 s (bands at 10 k-points) and 16 s (with a search for the band edges over many further k-points) on 16 vCPUs (AMD EPYC).", "Together these used 19 vCPU-minutes."]}}